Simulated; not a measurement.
{"formula": "Cu3SnSe3S", "space_group": "Cm", "property": "Bader charges", "method": {"name": "r²SCAN, with Bader's analysis of the density", "program": "our DFT code", "known_error": "In our tests on over 100 crystals, our DFT code's and VASP's mean charges of an element differed by 0.01 e in the median, and by about 0.3 e at most, in perchlorates, where our DFT code's match a calculation with all the electrons."}, "notes": ["A Bader charge is not an oxidation state: in a salt it's usually smaller, and in an alloy it also counts how the atoms share the space.", "Our own script averages the atoms' charges, and gives any maximum of the density on a bond between two like atoms of a non-metal or metalloid to those atoms.", "Electrons between the atoms, as in an electride, count as an atom's unless the density has a maximum there.", "The values leave out spin–orbit coupling."], "values": {"mean_charges_e": {"Cu": 0.49, "Sn": 1.27, "Se": -0.64, "S": -0.82}, "mean_basin_volumes_Å3": {"Cu": 14.5, "Sn": 20.9, "Se": 27.8, "S": 24.3}}, "structure": {"cell": {"a": 7.819, "b": 7.861, "c": 6.824, "beta": 124.84}, "sites": [["Cu", "2a", 0, 0, 0], ["Cu", "4b", 0.0239, 0.2626, 0.5226], ["Sn", "2a", 0.5204, 0, 0.009], ["Se", "2a", 0.1187, 0, 0.7437], ["Se", "4b", 0.1497, 0.2336, 0.276], ["S", "2a", 0.648, 0, 0.7507]], "relaxed_in": "r²SCAN", "starting_structure": "a calculated one from the Open Quantum Materials Database"}, "ground_state": {"method": "r²SCAN", "program": "our DFT code", "energy_above_hull_meV_per_atom": 2, "magnetic_order": "none"}, "run_times": {"this_property": ["Our DFT code, r²SCAN single point with Bader charges (8 atoms, 600 k-points): 20 s on 16 vCPUs (AMD EPYC)."]}}